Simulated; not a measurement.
{"formula": "NbCoRuAl", "space_group": "F-43m", "property": "relaxed structure and formation energy", "method": {"name": "r²SCAN", "program": "dft", "known_error": "On magnetic metals in our tests, it missed measured formation enthalpies by 0.08 eV per atom and volumes by 2% on average. Its competing phases and elements may have used any of our builds. Put on one zero, their energies agreed within 0.13 meV per atom in nine of ten, but about one magnetic run in fifty ended in another state."}, "notes": ["A learned potential took the relaxation's first steps, and DFT finished it. No distortion of lower symmetry was looked for, except any that an order of spins or orbitals brings, so the crystal may be unstable against one.", "The hull is built from a list of measured and predicted phases of these elements, in the same method. Most of those were relaxed by a learned potential and then loosely by DFT, which in a few left the potential's cell as it was.", "In our tests the cohesive energies of 22 transition metals missed by 0.4 eV per atom on average, and a compound carries its elements' errors in proportion.", "The states at the Fermi level are averaged over about 0.1 eV.", "Our list of phases has no other structure of this formula, so none was compared.", "r²SCAN puts the magnetic metals Cr, Fe and Co too low in energy beside many of their compounds, so one that has been made can seem unstable, most of all where that element is among its competing phases. In our tests, the formation energies of CoSb, Co₂P, Zr₂Co, HfCo₂, FeGe, FeSi and Cr₃Si lay about 0.1 to 0.2 eV per atom above measured ones, but those of Pt's alloys with Cr or Fe (CrPt₃, FePt, FePt₃ and Fe₃Pt) lay about as far below.", "r²SCAN can give a metal moments that are too large, or that the real one lacks, and can choose the wrong order."], "structure": {"cell": {"a": 6.071}, "sites": [["Nb", "4a", 0, 0, 0], ["Co", "4c", 0.25, 0.25, 0.25], ["Ru", "4d", 0.75, 0.75, 0.75], ["Al", "4b", 0.5, 0.5, 0.5]], "relaxed_in": "r²SCAN", "before_relaxation": {"source": "a calculated one from the Open Quantum Materials Database", "space_group": "F-43m", "cell": {"a": 6.093}, "sites": [["Nb", "4a", 0, 0, 0], ["Co", "4c", 0.25, 0.25, 0.25], ["Ru", "4d", 0.75, 0.75, 0.75], ["Al", "4b", 0.5, 0.5, 0.5]]}}, "values": {"formation_energy_eV_per_atom": -0.539, "energy_above_hull_meV_per_atom": 64, "cohesive_energy_eV_per_atom": 5.8, "band_gap_eV": 0.0, "states_at_fermi_level_per_eV_per_atom": 0.34, "unenhanced_sommerfeld_coefficient_mJ_per_K2_per_mol_of_atoms": 0.81, "density_g_per_cm3": 8.31, "volume_Å3_per_atom": 13.98, "magnetic_order": "antiferromagnetic", "kind_of_order_is_decided_in_this_method": true, "net_moment_μB_per_formula_unit": 0.0, "dimensions_of_bonding": 3, "is_polar": false, "nearest_neighbours_Å": {"Co–Al": 2.63, "Nb–Co": 2.63, "Nb–Ru": 2.63}, "neighbours": {"Nb": "4 Co at 2.63 Å, 4 Ru at 2.63 Å and 6 Al at 3.04 Å", "Co": "4 Al at 2.63 Å, 4 Nb at 2.63 Å and 6 Ru at 3.04 Å", "Ru": "4 Nb at 2.63 Å, 4 Al at 2.63 Å and 6 Co at 3.04 Å", "Al": "4 Co at 2.63 Å, 4 Ru at 2.63 Å and 6 Nb at 3.04 Å"}, "lowest_mixture_of_other_formulas": [{"formula": "Co2NbAl", "space_group": "Fm-3m", "share_of_atoms": 0.5, "formation_energy_eV_per_atom": -0.458, "structure_is_from": "the Materials Project"}, {"formula": "Ru2NbAl", "space_group": "Fm-3m", "share_of_atoms": 0.5, "formation_energy_eV_per_atom": -0.749, "structure_is_from": "the Materials Project"}], "energy_above_that_mixture_meV_per_atom": 64}, "notes_on_the_results": {"notes": ["The formation energy is relative to bcc Nb, ferromagnetic fcc Co (lower in r²SCAN than its usual form), hcp Ru and fcc Al."]}, "run_times": {"relaxation_and_ground_state": ["The learned potential PET-OMat, first guess at the structure, which DFT may not use (4 atoms): 8 s on 4 vCPUs (AMD EPYC).", "r²SCAN single point, 7 runs: from 4 s (4 atoms, 9×9×9 k-mesh, light settings) to 25 s (8 atoms, 768 k-points, spin-polarised) on 4 vCPUs (AMD EPYC), summing to 84 s.", "r²SCAN single point (16 atoms, 256 k-points, spin-polarised, light settings): 9 s on 16 vCPUs (AMD EPYC).", "r²SCAN relaxation (4 atoms, 9×9×9 k-mesh, spin-polarised, 4 steps): 9 s on 4 vCPUs (AMD EPYC).", "r²SCAN relaxation (4 atoms, 16×16×16 k-mesh, spin-polarised, 4 steps): 13 s on 16 vCPUs (AMD EPYC).", "r²SCAN single point with band energies (8 atoms, 768 k-points, bands at 193 k-points, spin-polarised): 15 s on 16 vCPUs (AMD EPYC).", "Together these used 17 vCPU-minutes."]}}